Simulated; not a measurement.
{"formula": "Nb6GaC4", "space_group": "Cmcm", "property": "optical response and colour of a metal", "method": {"name": "r²SCAN", "program": "dft", "known_error": "In our tests on 21 metals, its reflectance near 633 nm missed the measured one by 4 percentage points in the median, but by 19 to 28 in copper, TiN and AuAl₂, and in an earlier test by 38 in VN."}, "notes": ["The spectrum is that of independent particles, without local fields or spin–orbit coupling. The free electrons' damping isn't calculated, but taken as 0.1 eV. The transitions between bands are smeared by 0.1 eV, and their lifetimes, which would smooth peaks and dips, are left out.", "A reflectance is a flat surface's at normal incidence, and the colour is that of its mirror reflection in daylight. They and ε are means over polarisations. The film is free-standing and has that mean ε, and the sunlight is AM1.5G. The sphere is far smaller than the wavelength, and a value for a range is a mean over photon energy.", "The lowest plasmon is taken as the first energy at which ε₁ rises through zero with an ε₂ under 2, or under 5 if that zero is sharp. The strongest peak of energy loss can lie far higher. Over 8 eV ε₁ often grazes zero, so the plasmon can be many eV wide, and another zero could have counted. Its energy hasn't been tested against measurement."], "values": {"unscreened_plasma_energy_of_free_electrons_eV": 3.03, "least_unscreened_plasma_energy_over_polarisations_eV": 2.63, "polarisation_of_plasmon_and_onset": "along c", "lowest_plasmon_eV": 21.94, "interband_onset_eV": null, "reflectance_percent": {"450 nm": 48, "550 nm": 52, "633 nm": 52, "650 nm": 52}, "permittivity_at_633_nm": {"ε1": 4.1, "ε2": 21}, "interband_ε2": {"0.5 eV": 80, "0.75 eV": 57, "1 eV": 46, "1.25 eV": 35, "1.5 eV": 27, "2 eV": 21, "3 eV": 17, "5 eV": 11}, "colour_CIELAB": {"L*": 77, "a*": -1, "b*": 3, "C*": 3}, "sunlight_absorbed_by_an_opaque_piece_percent": 43, "daylight_through_a_10_nm_film_percent": 22, "width_of_hyperbolic_range_eV": 0.0, "absorption_of_a_small_sphere_in_water_um2_per_um3": {"400 to 700 nm": 13, "700 to 1350 nm": 4.7}, "mean_interband_ε2_from_800_to_2500_nm": 46}, "structure": {"cell": {"a": 3.243, "b": 10.608, "c": 16.601}, "sites": [["Nb", "4a", 0, 0, 0], ["Nb", "4c", 0, 0.1412, 0.25], ["Nb", "8f", 0, 0.2786, 0.58], ["Nb", "8f", 0, 0.4612, 0.1507], ["Ga", "4c", 0, 0.8336, 0.25], ["C", "8f", 0, 0.0889, 0.1229], ["C", "8f", 0, 0.3614, 0.0392]], "relaxed_in": "r²SCAN", "starting_structure": "a calculated one from the Alexandria database"}, "ground_state": {"method": "r²SCAN", "program": "dft", "energy_above_hull_meV_per_atom": 19, "magnetic_order": "none"}, "notes_on_the_results": {"notes": ["The free electrons' plasma energy is 3.03 eV (3.2 along a, 2.6 along b and 3.3 along c). The plasmon is given for light polarised along c, where the crystal conducts best. That polarisation's ε₁ first rises through zero at 0.42 eV, but with an ε₂ of 99 that is too damped to count as a plasmon. The lowest zero that is sharp, or has little loss, is the plasmon at 21.94 eV.", "For light polarised along c, the ε₂ of the transitions between bands is already over 1 at 0.3 eV, the lowest energy that is looked at, so no onset is given. A clear window, in which it stays under 1 just above the plasmon, is looked for only where the plasmon lies under 5 eV.", "The absorption of a small sphere of it in water has no strong, clear peak between 0.5 and 5 eV, but rises to 45 μm² per μm³ by 5 eV. The sphere's plasmon needs ε₁ near −3.5 and a small ε₂.", "From 0.3 eV, the lowest energy that is looked at, to 1.90 eV, ε₁ is negative for one polarisation and positive for another, and that is the widest of several such stretches. But to count as hyperbolic it has to be larger in size than ε₂ in both, and no such range is 0.05 eV wide. Within that stretch it comes nearest at 1.76 eV, where ε is 3.8 + 22i along a, 3.1 + 23i along b and −3.7 + 20i along c."]}, "run_times": {"this_property": ["r²SCAN single point with independent-particle optics (22 atoms, 216 k-points, 150 empty bands, k·p interpolation between the k-points): 68 min on 16 vCPUs (AMD EPYC)."]}}